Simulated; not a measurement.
{"material": "Zn0.67Mg0.33O with Si on 2.08% of the cation sites and compensating vacancies on 2.08% of the cation sites, stress-free", "series": ["Zn0.67Mg0.33O with 1 X on cation sites and 1 cation vacancy, in a cell of 48 formula units, stress-free: the element X changes", "Zn0.67Mg0.33O with n Si on cation sites and n cation vacancies, in a cell of 48 formula units, stress-free: the number n changes"], "method": "Plane-wave PAW DFT in our DFT code, with static nuclei, in a neutral periodic cell of 48 formula units, Zn30Mg16SiO48. Structures were searched with the learned potential PET-MAD, which also proposed the steps, and relaxed on r²SCAN+rVV10's forces at the k-point (¼, ¼, ¼). Values in r²SCAN, PBEsol and LDA are each relaxed again in that functional, on its own lattice, and HSE06's are single points on the r²SCAN+rVV10 structures. Energies, gaps and charges are taken on four k-points that include Γ, after a search for lower electronic states, which also tries spin in the main method, and in the others if the gap is narrow. A gap is between the last filled and the first empty level there, a defect's included. The smooth cutoff is centred at 570 eV, or 510 eV in HSE06. The cell's size and c/a are free, and it keeps its hexagonal shape. The cations are in one fixed quasi-random arrangement. Coordinations are Hoppe's effective ones, with their weighted bond lengths. The dopants' and vacancies' sites aren't searched again in the reversed state, so it can differ in energy. Uniform reversal is a climbing elastic band on which the columns of atoms along c are held in step. The atoms are otherwise free. A barrier is its top over the starting state. That top wasn't tested for a second unstable direction, so a lower way may lie beside it. The polarisation is half the charge that a reversal moves along c, by Berry phases. Those phases, and the images' and the reversed state's energies, are at (¼, ¼, ¼). The steepest slope is the field along c at which the band's own path would run downhill throughout. Nothing is relaxed in a field, so it only estimates the intrinsic coercive field. Real films switch by nuclei and moving walls, at lower fields. The free path holds no atoms, and its barrier depends on the cell's size. It was searched with PET-MAD, on which its way between the saddles rests. The other methods have only the saddle that is highest in the main one.", "known_errors": ["The checks against measurements give mean differences, for r²SCAN+rVV10 unless another method is named. Our marks were set beforehand. A value's is in brackets, and changes between compositions or stresses have to be within 50% of their size, with 80% going the right way.", "The polarisation, against the remanent one of AlScN, AlBN, AlYN, AlGdN, GaScN and ZnMgO films: 7% off on 15 values (mark 10%); the changes are 37% off; 6 of 6 go the right way. This met our marks.", "The steepest slope of a uniform reversal's energy against its polarisation, in stress-free cells, against alloy films' coercive fields: 4.0 times as large on 9 values (mark 50%). This missed our marks. In clamped AlScN it's 6 times. Films switch by nuclei and moving walls.", "That slope's relative changes, against those of coercive fields: the changes are 39% off; 12 of 14 go the right way. This met our marks.", "Barriers have no measured values. Other dopants weren't checked, nor the effects of vacancies.", "VASP's r²SCAN+rVV10 differs by 1% on 6 barriers (of 228 meV per formula unit on average).", "In undoped crystals, on 24 barriers (of 409 meV per formula unit on average), the differences from the RPA are 3% for r²SCAN+rVV10, 4% for r²SCAN, 8% for PBEsol, 4% for LDA and 2% for HSE06.", "The free path is searched twice, the second time harder, and the lower sound one is kept. ", "Our DFT code warns that the Berry phases' mesh is coarse, but 2×2×4 k-points changed 7 polarisations by 0.2% at most.", "Another quasi-random arrangement of the dopants changed 12 uniform barriers by 4% on average, and 19 meV per formula unit at most."], "starting_state": {"r²SCAN+rVV10": {"a_A": 3.237, "c_A": 5.145, "c_over_a": 1.589, "mean_u": 0.3834, "least_and_most_buckling_of_a_column_A": [0.47, 0.76], "volume_per_cation_site_A3": 23.35, "by_element": {"Zn": {"coordination": 3.9, "bond_A": 1.966, "bader_charge_e": 1.28}, "Mg": {"coordination": 4.0, "bond_A": 1.961, "bader_charge_e": 1.74}, "Si": {"coordination": 4.0, "bond_A": 1.653, "bader_charge_e": 3.3}, "O": {"coordination": 3.8, "bond_A": 1.944, "bader_charge_e": -1.45}}}, "gap_eV": {"r²SCAN+rVV10": 1.54, "HSE06": 2.75}}, "uniform_reversal": {"by the layered hexagonal structure": {"motion": "Each buckled layer flattens, and buckles the other way.", "barrier_meV_per_formula_unit": {"r²SCAN+rVV10": 43.7, "r²SCAN": 52.2, "PBEsol": 50.4, "LDA": 46.1, "HSE06": 62.1}, "polarisation_uC_per_cm2": {"r²SCAN+rVV10": 81.9, "r²SCAN": 81.7, "PBEsol": 82.0, "LDA": 84.3}, "steepest_slope_as_a_field_there_and_back_MV_per_cm": {"r²SCAN+rVV10": [11.0, 9.8], "r²SCAN": [12.5, 11.3], "PBEsol": [11.7, 10.7], "LDA": [11.7, 10.4]}, "reversed_state's_energy_meV_per_formula_unit": {"r²SCAN+rVV10": 0.9, "r²SCAN": 1.0, "PBEsol": 1.2, "LDA": 1.1}, "r²SCAN+rVV10": {"anions'_mean_travel_against_the_cations_A": 1.193, "effective_charge_of_an_anion_over_that_travel_e": -2.0, "images": {"charge_switched_uC_per_cm2": [0.0, 5.8, 13.3, 23.3, 36.2, 50.0, 81.2, 114.3, 127.3, 139.8, 150.1, 158.0, 163.8], "energy_meV_per_formula_unit": [0.0, 4.8, 16.6, 30.4, 40.7, 43.8, 32.7, 40.9, 38.0, 29.3, 16.6, 5.4, 0.9], "largest_force_left_eV_per_A": 0.03}}, "top": {"r²SCAN+rVV10": {"a_A": 3.391, "c_A": 4.506, "c_over_a": 1.329, "mean_u": 0.4581, "least_and_most_buckling_of_a_column_A": [0.17, 0.24], "volume_per_cation_site_A3": 22.43, "by_element": {"Zn": {"coordination": 4.1, "bond_A": 1.994, "bader_charge_e": 1.29}, "Mg": {"coordination": 4.4, "bond_A": 2.005, "bader_charge_e": 1.74}, "Si": {"coordination": 3.8, "bond_A": 1.671, "bader_charge_e": 3.29}, "O": {"coordination": 4.0, "bond_A": 1.978, "bader_charge_e": -1.46}}}, "gap_eV": {"r²SCAN+rVV10": 1.73, "HSE06": 2.97}}}}, "lowest_free_path_found": {"search": "PET-MAD relaxed 10 paths, towards 1 reversed state. The one that was kept, by its r²SCAN+rVV10 top, began as the route by the layered hexagonal structure, taken as a moving front. It has 2 high summits in PET-MAD, of which r²SCAN+rVV10 refined 1.", "barrier_meV_per_formula_unit": {"r²SCAN+rVV10": 36.8, "r²SCAN": 44.9, "PBEsol": 44.5, "LDA": 40.7, "HSE06": 53.9}, "r²SCAN+rVV10": {"barrier_eV_per_cell": 1.77, "barrier_over_the_lowest_uniform_one": 0.84, "columns_at_the_top": {"under a fifth of the way": 1, "on their way": 23, "over four fifths of the way": 0}}, "top": {"r²SCAN+rVV10": {"a_A": 3.385, "c_A": 4.537, "c_over_a": 1.341, "mean_u": 0.4588, "least_and_most_buckling_of_a_column_A": [-0.13, 0.45], "volume_per_cation_site_A3": 22.51, "by_element": {"Zn": {"coordination": 4.0, "bond_A": 1.992, "bader_charge_e": 1.29}, "Mg": {"coordination": 4.4, "bond_A": 2.006, "bader_charge_e": 1.74}, "Si": {"coordination": 4.0, "bond_A": 1.654, "bader_charge_e": 3.3}, "O": {"coordination": 3.9, "bond_A": 1.974, "bader_charge_e": -1.46}}}, "gap_eV": {"r²SCAN+rVV10": 1.66, "HSE06": 2.92}}}, "changes": {"from": "ZnO with Mg on 33.3% of the cation sites, stress-free", "the barrier to uniform reversal by the layered hexagonal structure, in meV per formula unit": {"r²SCAN+rVV10": -7.5, "r²SCAN": -7.6, "PBEsol": -8.9, "LDA": -10.3, "HSE06": -7.9, "methods_agree_on_the_sign": "yes"}, "the barrier on the lowest free path found, in meV per formula unit": {"r²SCAN+rVV10": -14.3, "r²SCAN": -14.9, "PBEsol": -14.8, "LDA": -15.6, "HSE06": -16.1, "methods_agree_on_the_sign": "yes", "note": "The two paths differ in kind, as only one has its rows in step at its top."}, "the polarisation that reverses by the layered hexagonal structure, in μC/cm²": {"r²SCAN+rVV10": -0.6, "r²SCAN": -0.5, "PBEsol": -0.6, "LDA": -0.6, "methods_agree_on_the_sign": "yes"}}, "r²SCAN+rVV10_structure_at_the_top_by_the_layered_hexagonal_structure": {"cell_A": [[10.173, 0.0, 0.0], [0.0, 11.746, 0.0], [0.0, 0.0, 9.011]], "fractional_positions": {"Zn": "0.9880 0.9985 0.0012; 0.1680 0.2424 0.9829; 0.9993 0.1697 0.2362; 0.9937 0.9963 0.4580; 0.1655 0.2530 0.4802; 0.9997 0.1642 0.7248; 0.1762 0.4143 0.7444; 0.1639 0.9245 0.2255; 0.0017 0.4909 0.4984; 0.9969 0.6672 0.7245; 0.1605 0.9201 0.7384; 0.3360 0.1676 0.2369; 0.5030 0.4134 0.2424; 0.5033 0.2473 0.4909; 0.3408 0.4999 0.9908; 0.4985 0.7555 0.9806; 0.5003 0.9166 0.2363; 0.5004 0.7494 0.4826; 0.5042 0.9184 0.7256; 0.8337 0.2460 0.9824; 0.6659 0.1696 0.2293; 0.6740 0.9971 0.4574; 0.8328 0.2535 0.4796; 0.6689 0.1631 0.7310; 0.8291 0.4154 0.7439; 0.6617 0.5007 0.9837; 0.6716 0.5031 0.4799; 0.8271 0.7528 0.4756; 0.6671 0.6682 0.7422; 0.8338 0.9207 0.7281", "Mg": "0.1692 0.4168 0.2207; 0.0023 0.5027 0.9681; 0.1613 0.7495 0.9750; 0.1641 0.7513 0.4858; 0.3343 0.0000 0.9796; 0.5001 0.2503 0.9697; 0.3305 0.9965 0.4815; 0.3318 0.1651 0.7249; 0.5007 0.4188 0.7197; 0.3320 0.6680 0.2302; 0.3315 0.5009 0.4733; 0.3333 0.6656 0.7338; 0.6720 0.9979 0.9994; 0.8324 0.4207 0.2204; 0.8389 0.7544 0.9861; 0.6660 0.6674 0.2217", "Si": "0.9998 0.6580 0.2363", "O": "0.0042 0.0077 0.2187; 0.1692 0.2502 0.2120; 0.9994 0.1698 0.4657; 0.1641 0.4189 0.4455; 0.0028 0.0005 0.6976; 0.1666 0.2536 0.7099; 0.9999 0.1649 0.9543; 0.1694 0.4172 0.9778; 0.0050 0.5193 0.2007; 0.1411 0.7273 0.2097; 0.0019 0.6588 0.4353; 0.1677 0.9115 0.4485; 0.0027 0.4990 0.7244; 0.1632 0.7481 0.7116; 0.9999 0.6664 0.9727; 0.1648 0.9144 0.9725; 0.3342 0.0017 0.2093; 0.4969 0.2532 0.1983; 0.3344 0.1662 0.4713; 0.5020 0.4165 0.4754; 0.3291 0.9964 0.7101; 0.5005 0.2502 0.7208; 0.3335 0.1649 0.9495; 0.4996 0.4191 0.9455; 0.3377 0.5010 0.2230; 0.4962 0.7509 0.2083; 0.3290 0.6693 0.4572; 0.4974 0.9146 0.4658; 0.3309 0.5020 0.6997; 0.5005 0.7462 0.7140; 0.3291 0.6670 0.9652; 0.5023 0.9192 0.9550; 0.6553 0.0064 0.2169; 0.8350 0.2544 0.2106; 0.6678 0.1705 0.4586; 0.8373 0.4213 0.4464; 0.6662 0.0017 0.6982; 0.8331 0.2542 0.7100; 0.6682 0.1650 0.9607; 0.8352 0.4191 0.9758; 0.6627 0.4994 0.2114; 0.8578 0.7163 0.2083; 0.6657 0.6674 0.4457; 0.8341 0.9113 0.4727; 0.6709 0.5033 0.7108; 0.8340 0.7440 0.7102; 0.6692 0.6705 0.9766; 0.8322 0.9152 0.9453"}}, "run_times": ["one route's r²SCAN+rVV10 relaxations and elastic bands in our DFT code, with starts and steps from PET-MAD (95 atoms): 605 s on 8 vCPUs (AMD EPYC 9755).", "a search for paths with PET-MAD, and its r²SCAN+rVV10 saddles in our DFT code, 2 runs (95 atoms): 1,682 to 5,918 s each on 16 vCPUs (Intel Xeon 6975P-C, Intel Xeon Platinum 8124M).", "r²SCAN+rVV10 single points in our DFT code, with a search for lower electronic states and Bader charges (95 atoms): 797 s on 8 vCPUs (AMD EPYC 9755).", "the phases, bands and saddle relaxed again in r²SCAN, in our DFT code, with steps from PET-MAD (95 atoms): 758 s on 8 vCPUs (AMD EPYC 9755).", "r²SCAN single points in our DFT code, with a search for lower electronic states (95 atoms): 153 s on 8 vCPUs (AMD EPYC 9755).", "the phases, bands and saddle relaxed again in PBEsol, in our DFT code, with steps from PET-MAD (95 atoms): 445 s on 8 vCPUs (AMD EPYC 9755).", "PBEsol single points in our DFT code, with a search for lower electronic states (95 atoms): 143 s on 8 vCPUs (AMD EPYC 9755).", "the phases, bands and saddle relaxed again in LDA, in our DFT code, with steps from PET-MAD (95 atoms): 391 s on 8 vCPUs (AMD EPYC 9755).", "LDA single points in our DFT code, with a search for lower electronic states (95 atoms): 123 s on 8 vCPUs (AMD EPYC 9755).", "HSE06 single points in our DFT code, with a search for lower electronic states (95 atoms): 41 s on one H100.", "r²SCAN+rVV10 single points in our DFT code, with a search for lower electronic states and Berry phases (95 atoms): 249 s on 8 vCPUs (AMD EPYC 9755).", "r²SCAN single points in our DFT code, with a search for lower electronic states and Berry phases (95 atoms): 197 s on 8 vCPUs (AMD EPYC 9755).", "PBEsol single points in our DFT code, with a search for lower electronic states and Berry phases (95 atoms): 180 s on 8 vCPUs (AMD EPYC 9755).", "LDA single points in our DFT code, with a search for lower electronic states and Berry phases (95 atoms): 185 s on 8 vCPUs (AMD EPYC 9755)."]}